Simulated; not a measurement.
{"formula": "CoNi14Ga", "space_group": "Amm2", "property": "orbital make-up of the electronic states", "method": {"name": "r²SCAN, with Löwdin's projections of the states", "program": "our DFT code", "known_error": "In our tests on 61 crystals, our DFT code and VASP agreed within 0.05 eV on a centre and 1 point on a share nine times in ten, but another choice of orbitals often changes a share by 10 to 60% of itself, and typically moves a centre by 0.1 eV, or by 0.3 for an early metal's d and 0.7 for a metal's p."}, "notes": ["Our DFT code projects the states on free atoms' orbitals, made orthogonal by Löwdin's method, and our own script averages over energy, so counts and shares are approximate.", "A shell's centre is the mean energy of the middle 80% of its filled states, over all its element's atoms, and its marks are the means around their 10% and 90% points. Its count includes its share of the bonds, so a formally empty shell has one too.", "Energies are from the Fermi level, and states are counted down to −12 eV, or −17 for Ga 4s and Ga 4p. A shell may have gaps between its marks, so its centre is a mean and needn't be a level. Weight in a distant band can pull a mark far out, and the centre too.", "Densities of states are of both spins, and are converged to about 5%, except beside narrow peaks and in dips. Those at the Fermi level are averaged over about 0.1 eV, so beside a steep edge they take in its tail.", "The rest of the states lies in shells that aren't named, such as most elements' outer s, or in no orbital, as between the atoms. Most metals' empty p shells aren't projected on, so their neighbours' counts and shares take in part of that weight.", "The remaining notes are on the crystal's structure and ground state.", "r²SCAN puts the magnetic metals Cr, Fe and Co too low in energy beside many of their compounds, so one that has been made can seem unstable, most of all where that element is among its competing phases.", "r²SCAN can give a metal moments that are too large, or that the real one lacks, and can choose the wrong order."], "structure": {"cell": {"a": 8.086, "b": 4.94, "c": 8.555}, "sites": [["Co", "2a", 0, 0, 0], ["Ni", "2b", 0.5, 0, 0.1692], ["Ni", "2b", 0.5, 0, 0.6699], ["Ni", "4c", 0.2501, 0, 0.837], ["Ni", "4c", 0.2518, 0, 0.3362], ["Ni", "4d", 0, 0.249, 0.7515], ["Ni", "4e", 0.5, 0.2501, 0.4188], ["Ni", "8f", 0.2506, 0.2485, 0.0865], ["Ga", "2a", 0, 0, 0.5014]], "relaxed_in": "r²SCAN", "starting_structure": "a calculated one from the Alexandria database"}, "values": {"filled_shells": {"Co 3d": {"electrons_per_atom": 7.8, "centre_eV": -2.68, "lower_mark_eV": -4.7, "upper_mark_eV": -0.6}, "Ni 3d": {"electrons_per_atom": 8.8, "centre_eV": -2.3, "lower_mark_eV": -4.3, "upper_mark_eV": -0.7}, "Ga 4s": {"electrons_per_atom": 1.3, "centre_eV": -8.09, "lower_mark_eV": -10.0, "upper_mark_eV": -3.0}, "Ga 4p": {"electrons_per_atom": 2.8, "centre_eV": -4.61, "lower_mark_eV": -7.1, "upper_mark_eV": -1.6}}, "states_at_the_fermi_level_per_eV_per_atom": 1.11, "mean_states_per_eV_per_atom_in_ranges_from_the_fermi_level": {"−1.5 to 0 eV": 1.74, "−0.3 to 0 eV": 1.11, "0 to 0.3 eV": 1.08, "0 to 1.5 eV": 0.67}, "shares_at_the_fermi_level_percent": {"Ni 3d": 84, "Co 3d": 7, "Ga 4p": 1, "Ga 4s": 1, "the rest": 7}, "states_at_the_fermi_level_per_eV_per_atom_of_its_element": {"Co 3d": 1.2, "Ni 3d": 1.07, "Ga 4s": 0.1, "Ga 4p": 0.21}}, "ground_state": {"method": "r²SCAN", "program": "our DFT code", "energy_above_hull_meV_per_atom": 42, "magnetic_order": "ferromagnetic"}, "notes_on_the_results": {"notes": ["Within 1.5 eV of the Fermi level the density of states, per eV and atom and averaged over about 0.1 eV, is highest (2.96) at −1.10 eV. Within 1.5 eV of the Fermi level it is lowest (0.31) at the upper end of that range."]}, "run_times": {"this_property": ["Our DFT code, r²SCAN single point with density of states (16 atoms, 320 k-points, 1,800-point k-mesh for the density of states, spin-polarised): 3.4 min on 16 vCPUs (AMD EPYC)."]}}